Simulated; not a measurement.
{"formula": "LaRu2Ga2", "space_group": "I4/mmm", "property": "plasma frequency and Fermi velocity", "method": {"name": "r²SCAN", "program": "The DFT code and BoltzTraP2 26.3.1", "known_error": "In our tests on 28 metals, its plasma frequencies missed the measured ones by 13% in the median and were mostly too high, most of all in the magnets Fe and FeSn, at 1.7 and 2.6 times the measured."}, "notes": ["BoltzTraP2 interpolated the bands from 210 irreducible k-points. The sums over the Fermi surface are at 300 K, without spin–orbit coupling. The plasma frequency is Drude's, unscreened. All electrons are taken to have one mean free path λ, which isn't calculated. Correlations that make electrons heavier are left out."], "structure": {"cell": {"a": 4.463, "c": 9.449}, "sites": [["La", "2a", 0, 0, 0], ["Ru", "4d", 0, 0.5, 0.25], ["Ga", "4e", 0, 0, 0.361]], "relaxed_in": "r²SCAN", "starting_structure": "a calculated one from the Open Quantum Materials Database"}, "values": {"plasma_frequency_eV": 3.64, "rms_fermi_velocity_1e5_m_per_s": 3.72, "resistivity_times_mean_free_path_1e-16_ohm_m2": 14.8, "lowest_plasma_frequency_eV": 3.31, "highest_plasma_frequency_eV": 4.24, "resistivity_times_mean_free_path_along_best_axis_1e-16_ohm_m2": 11.8, "resistivity_times_mean_free_path_along_worst_axis_1e-16_ohm_m2": 17.0}, "ground_state": {"method": "r²SCAN", "program": "dft", "energy_above_hull_meV_per_atom": 33, "magnetic_order": "none"}, "notes_on_the_results": {"notes": ["The plasma frequency is 3.31 eV in the ab plane and 4.24 along c, with a root mean square of 3.64. On their own k-mesh, these sums have 0.69 states per eV and atom at the Fermi level.", "The resistivity times λ is 17.0 × 10⁻¹⁶ Ω m² in the ab plane and 11.8 along c, with a harmonic mean of 14.8."]}, "run_times": {"this_property": ["r²SCAN single point with band energies, 3 runs (5 atoms, 600 k-points): from 10 s (bands at 89 k-points) to 19 s (bands at 210 k-points) on 4 vCPUs (AMD EPYC), summing to 46 s.", "BoltzTraP2, band interpolation and Boltzmann transport, 2 runs (5 atoms, 6 bands): 3 s (89 irreducible k-points) and 4 s (210 irreducible k-points) on 4 vCPUs (AMD EPYC).", "Together these used 3.5 vCPU-minutes."]}}